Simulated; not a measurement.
{"formula": "EuI2", "space_group": "Pnma", "property": "phonon spectrum", "method": {"name": "harmonic phonons by finite displacements in r²SCAN+rVV10", "program": "The DFT code for the forces and phonopy 4.13 for the interpolation, with our own scripts for the force constants and sums", "known_error": "In our tests of r²SCAN on magnetic insulators, mostly with a U, the highest optical frequency at Γ, without any longitudinal shift, was typically 1% from the measured one and at worst 35% (17 crystals), and the entropy, which lacks the spins' part, up to 22% too low (4)."}, "notes": ["The force constants are from frozen waves at 8 distinct wavevectors, on a superlattice that is at least 9 Å across.", "The LO–TO splitting is from Born charges and ε∞ found by perturbation theory with PBEsol+U, on the crystal as relaxed in PBEsol+U, so the longitudinal modes and the highest frequency are less sure than the rest.", "The optical frequencies at Γ are without the shift of the longitudinal modes.", "On a superlattice under 10 Å across the displacements may be off by 5% or more, since it has few of the long waves on which they rest.", "The sums over the modes are given whether or not the crystal survives to each temperature, and leave out anharmonicity, thermal expansion and the spins' part.", "An instability between the calculated wavevectors could be missed, as could a weak one to a uniform strain.", "The Debye temperature is that of a Debye spectrum with the same mean frequency, and can lie far from the usual one, which rests on the sound waves.", "The dispersion's lines are in the reciprocal axes of the conventional cell, and run from Γ up to the wave that doubles the primitive cell. A point with * is interpolated, which is least sure for the lowest branches, and can make a real mode imaginary. At ζ = 0 the longitudinal modes have their shift for that direction. On a superlattice under 10 Å across, a low mode with * can be off by half or more, as one was in our test of HfVGe.", "Wavevectors q are in the reciprocal axes of the conventional cell.", "The values leave out spin–orbit coupling.", "The remaining notes are on the crystal's structure and ground state.", "r²SCAN can make the volume of a compound of divalent Eu 5% too small.", "r²SCAN puts europium's filled 4f states too high, so the real gap may be much wider than r²SCAN's.", "With spin–orbit coupling a gap in r²SCAN+rVV10 is usually too narrow, so it needn't be nearer the real one than the gap without.", "r²SCAN+rVV10 can choose the wrong magnetic order, or give one to a crystal that really has none."], "values": {"has_imaginary_modes": false, "highest_frequency_cm-1": 129, "optical_frequencies_at_gamma_cm-1": [31, 34, 36, 40, 43, 46, 49, 56, 62, 65, 66, 68, 68, 75, 76, 77, 87, 88, 91, 92, 95, 96, 96, 98, 99, 100, 100, 101, 106, 109, 109, 112, 113], "highest_longitudinal_frequency_at_gamma_cm-1": 129, "frequencies_at_zone_boundary_cm-1": {"q = (1/2, 0, 0)": [18, 18, 20, 20, 33, 33, 41, 41, 47, 47, 56, 56, 65, 65, 68, 68, 75, 75, 82, 82, 90, 90, 96, 96, 99, 99, 99, 99, 99, 99, 105, 105, 111, 111, 117, 117], "q = (0, 0, 1/2)": [23, 23, 28, 28, 34, 34, 42, 42, 50, 50, 57, 57, 72, 72, 73, 73, 76, 76, 81, 81, 87, 87, 92, 92, 93, 93, 96, 96, 98, 98, 102, 102, 111, 111, 125, 125], "q = (1/2, 0, 1/2)": [24, 24, 30, 30, 34, 34, 39, 39, 52, 52, 60, 60, 72, 72, 73, 73, 78, 78, 79, 79, 85, 85, 85, 85, 96, 96, 97, 97, 98, 98, 102, 102, 116, 116, 121, 121], "q = (0, 1/2, 1/2)": [35, 35, 36, 36, 41, 41, 45, 45, 59, 59, 64, 64, 66, 66, 73, 73, 81, 81, 83, 83, 87, 87, 88, 88, 91, 91, 97, 97, 104, 104, 104, 104, 105, 105, 105, 105], "q = (1/2, 1/2, 1/2)": [37, 37, 37, 37, 44, 44, 44, 44, 61, 61, 61, 61, 70, 70, 70, 70, 79, 79, 79, 79, 87, 87, 87, 87, 96, 96, 96, 96, 105, 105, 105, 105, 105, 105, 105, 105], "q = (1/2, 1/2, 0)": [39, 39, 39, 39, 46, 46, 46, 46, 59, 59, 59, 59, 69, 69, 69, 69, 72, 72, 72, 72, 82, 82, 82, 82, 99, 99, 99, 99, 104, 104, 104, 104, 113, 113, 113, 113], "q = (0, 1/2, 0)": [40, 40, 41, 41, 42, 42, 45, 45, 56, 56, 58, 58, 67, 67, 71, 71, 73, 73, 74, 74, 81, 81, 87, 87, 97, 97, 100, 100, 102, 102, 105, 105, 112, 112, 113, 113]}, "dispersion_cm-1": {"(ζ, 0, 0)": {"ζ = 0": [0, 0, 0, 31, 34, 36, 40, 43, 46, 49, 56, 62, 65, 66, 68, 68, 75, 76, 78, 87, 88, 91, 95, 96, 96, 98, 98, 99, 100, 101, 106, 109, 109, 111, 112, 122], "ζ = 1/4*": [9, 11, 17, 27, 28, 39, 42, 43, 43, 51, 53, 60, 65, 66, 68, 68, 75, 76, 79, 86, 89, 90, 96, 96, 96, 99, 99, 99, 100, 100, 105, 107, 111, 111, 113, 121], "ζ = 1/2": [18, 18, 20, 20, 33, 33, 41, 41, 47, 47, 56, 56, 65, 65, 68, 68, 75, 75, 82, 82, 90, 90, 96, 96, 99, 99, 99, 99, 99, 99, 105, 105, 111, 111, 117, 117]}, "(0, ζ, 0)": {"ζ = 0": [0, 0, 0, 31, 34, 36, 40, 43, 46, 49, 56, 62, 65, 66, 68, 68, 75, 76, 77, 87, 88, 91, 92, 95, 96, 98, 99, 100, 100, 101, 106, 109, 109, 112, 113, 123], "ζ = 1/4*": [21, 26, 33, 37, 40, 41, 46, 50, 51, 52, 53, 62, 65, 67, 68, 69, 74, 74, 75, 77, 87, 87, 88, 90, 94, 96, 100, 101, 105, 106, 106, 106, 108, 110, 111, 120], "ζ = 1/2": [40, 40, 41, 41, 42, 42, 45, 45, 56, 56, 58, 58, 67, 67, 71, 71, 73, 73, 74, 74, 81, 81, 87, 87, 97, 97, 100, 100, 102, 102, 105, 105, 112, 112, 113, 113]}, "(0, 0, ζ)": {"ζ = 0": [0, 0, 0, 31, 34, 36, 40, 43, 46, 49, 57, 62, 65, 66, 68, 68, 75, 76, 77, 87, 88, 91, 92, 95, 96, 96, 99, 100, 100, 101, 102, 109, 109, 112, 113, 129], "ζ = 1/4*": [12, 14, 28, 32, 33, 38, 39, 40, 43, 52, 52, 62, 68, 69, 70, 74, 76, 78, 78, 84, 86, 87, 88, 96, 96, 96, 98, 98, 98, 99, 103, 105, 110, 110, 120, 128], "ζ = 1/2": [23, 23, 28, 28, 34, 34, 42, 42, 50, 50, 57, 57, 72, 72, 73, 73, 76, 76, 81, 81, 87, 87, 92, 92, 93, 93, 96, 96, 98, 98, 102, 102, 111, 111, 125, 125]}}, "density_of_states": {"bin_width_cm-1": 10, "percent_of_modes": [0, 1, 3, 9, 11, 6, 9, 13, 12, 13, 15, 6, 1]}, "mean_frequency_cm-1": 75, "mean_frequency_by_element_cm-1": {"Eu": 76, "I": 75}, "debye_temperature_of_the_mean_frequency_K": 144, "widest_gap_cm-1": 0, "zero_point_energy_meV_per_atom": 14.0, "vibrational_free_energy_meV_per_atom": {"50 K": 12, "100 K": 1, "200 K": -35, "298 K": -84, "600 K": -278, "1000 K": -596}, "vibrational_entropy_J_per_K_mol_atoms": {"50 K": 12.4, "100 K": 26.4, "200 K": 42.7, "298 K": 52.5, "600 K": 69.8, "1000 K": 82.5}, "isochoric_heat_capacity_J_per_K_mol_atoms": {"50 K": 17.0, "100 K": 22.4, "200 K": 24.3, "298 K": 24.6, "600 K": 24.9, "1000 K": 24.9}, "isochoric_specific_heat_at_298_K_J_per_g_K": 0.182, "mean_on_site_force_constant_N_per_m": {"Eu": 60, "I": 46}, "rms_displacement_along_one_axis_at_298_K_Å": {"Eu": 0.136, "I": 0.137}, "rms_displacement_along_one_axis_at_0_K_Å": {"Eu": 0.043, "I": 0.046}, "rms_displacement_by_axis_at_298_K_Å": {"Eu": {"a": 0.139, "b": 0.135, "c": 0.134}, "I": {"a": 0.133, "b": 0.149, "c": 0.13}}}, "structure": {"cell": {"a": 12.215, "b": 4.789, "c": 8.337}, "sites": [["Eu", "4c", 0.1729, 0.25, 0.129], ["I", "4c", 0.3815, 0.25, 0.8815], ["I", "4c", 0.3938, 0.25, 0.3712]], "relaxed_in": "r²SCAN+rVV10", "starting_structure": "a measured one from the Crystallography Open Database"}, "ground_state": {"method": "r²SCAN+rVV10", "program": "dft", "energy_above_hull_meV_per_atom": 0, "magnetic_order": "ferromagnetic"}, "notes_on_the_results": {"notes": ["The zone's boundary is listed only where a wave doubles the cell. The softest mode there has 62% of its kinetic energy on I and 38% on Eu, and moves the atoms mostly along c.", "The spectrum has no gap wider than 6 cm⁻¹.", "The forces are those of its calculated ferromagnetic order at 0 K."]}, "run_times": {"this_property": ["r²SCAN+rVV10 single point, 51 runs (spin-polarised): from 1.8 min (12 atoms, 64 k-points) to 22 min (24 atoms, 32 k-points) on 16 vCPUs, summing to 9.3 h.", "PBEsol+U single point (12 atoms, 24 k-points, spin-polarised): 36 s on 4 vCPUs (Intel Xeon).", "PBEsol+U relaxation (12 atoms, 24 k-points, spin-polarised, 6 steps): 3.5 min on 4 vCPUs (AMD EPYC).", "PBEsol+U relaxation (12 atoms, 96 k-points, spin-polarised, 2 steps): 60 s on 16 vCPUs (Intel Xeon).", "PBEsol+U single point with band energies (12 atoms, 96 k-points, bands at 54 k-points, spin-polarised): 50 s on 16 vCPUs (Intel Xeon).", "PBEsol+U single point with band energies (12 atoms, 96 k-points, bands at 4 k-points, spin-polarised): 59 s on 4 vCPUs (AMD EPYC).", "PBEsol+U DFPT permittivity and Born charges with their ground state (12 atoms, 24 k-points, 240-point k-mesh for the field's response in a reduced basis, spin-polarised): 7.5 min on 16 vCPUs (AMD EPYC).", "phonopy, phonon spectrum and thermal properties from given force constants (12 atoms): 3 s on 4 vCPUs (Intel Xeon).", "phonopy, phonon density of states from given force constants (12 atoms): 1 s on 4 vCPUs (Intel Xeon).", "phonopy, phonon dispersion from given force constants (12 atoms): 2 s on 4 vCPUs (Intel Xeon).", "Together these used 152 vCPU-hours."]}}